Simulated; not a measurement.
{"formula": "Sr4MnSn3O12", "space_group": "Im-3m", "property": "Mössbauer parameters", "of": {"nucleus": "119Sn"}, "method": {"name": "r²SCAN", "program": "dft", "known_error": "In our tests its isomer shifts missed 27 measured ones by 0.12 mm/s on average, and its splittings were typically a quarter off, and too large for tin(II)."}, "notes": ["Those differ slightly, which adds to the error of any difference between the runs, and can by itself fail a check.", "The parameters are for atoms at rest. Velocities are for the γ ray of 23.87 keV. They are calculated without the U, on the structure and in the magnetic order that r²SCAN+U gave. The splitting has the sign of eQVzz, for the excited level's tabulated quadrupole moment Q of −132 mb (Stone, IAEA, INDC(NDS)-0833, 2021).", "The hyperfine field rests on the calculated magnetic order, leaves out its orbital and dipolar parts, and isn't given as a value. At Sb in Pd₂MnSb it was 15% too large (Phys. Rev. C 13, OSTI 7362589).", "The isomer shift is against CaSnO₃ or SnO₂, from the density at the nucleus by a straight line that is fitted to the measured shifts of 27 sites. How well it ranks similar crystals hasn't been tested.", "Spin–orbit coupling is left out, which can move the gradients at and beside Sn. In our tests it moved some heavy elements' by next to nothing, and Bi's in Bi₂Se₃ by over half.", "The gradients are those of the magnetic state, whose order, uneven filling of the orbitals or slight distortion can give a site a gradient or an asymmetry that the structure's symmetry forbids.", "The remaining notes are on the crystal's structure and ground state.", "In our tests on oxides, the gap in r²SCAN with a U missed measured ones by 0.5 eV on average, and was about as often too wide as too narrow.", "r²SCAN+U can choose the wrong magnetic order, or give one to a crystal that really has none."], "caution": "The crystal's structure or ground state is in some doubt; see the notes after the results.", "values": {"sites": {"Sn": {"isomer_shift_mm_per_s": -0.05, "quadrupole_splitting_mm_per_s": -0.47, "Vzz_1e21_V_per_m2": 5.67, "asymmetry": 0, "Vzz_axis": "along ⟨100⟩ (towards a neighbouring O)", "contact_hyperfine_field_T": null}}}, "structure": {"cell": {"a": 7.995}, "sites": [["Sr", "8c", 0.25, 0.25, 0.25], ["Mn", "2a", 0, 0, 0], ["Sn", "6b", 0, 0.5, 0.5], ["O", "12d", 0.25, 0, 0.5], ["O", "12e", 0.2412, 0, 0]], "relaxed_in": "r²SCAN+U (U = 1.7 eV on Mn)", "starting_structure": "a calculated one from the Alexandria database"}, "ground_state": {"method": "r²SCAN+U", "program": "dft", "energy_above_hull_meV_per_atom": 48, "magnetic_order": "antiferromagnetic", "kind_of_order_is_decided_in_this_method": false}, "notes_on_the_results": {"notes": ["At Sn the calculation gives a contact hyperfine field of size 0.0 to 1.2 T.", "By Löwdin's projections, Sn's valence shell holds 0.70 s and 1.51 p electrons, of which the p orbital along the axis of Vzz holds 0.50 electrons, and the two across it 0.50 each on average. These counts move charge from anions to cations, so they compare only between sites with like neighbours, and to about 0.03 electron. In our tests an imbalance of under 0.2 electron followed the gradient poorly. In a few test crystals an s electron was worth about +3.6 mm/s of shift, and a p electron −0.4.", "The remaining notes are on the crystal's structure and ground state.", "The magnetic order is undecided, since the lowest states are too close to rank with confidence.", "The gap depends on the order: in r²SCAN+U and on the same k-points, another state, with a net moment of 3.0 μB per formula unit, has a gap that is 0.13 eV narrower."]}, "run_times": {"this_property": ["r²SCAN single point (40 atoms, 18 k-points, spin-polarised): 28 s on 4 vCPUs (AMD EPYC).", "r²SCAN single point (40 atoms, 96 k-points, spin-polarised): 27 s on 16 vCPUs (AMD EPYC).", "r²SCAN single point with electric field gradients (40 atoms, 96 k-points, spin-polarised): 61 s on 16 vCPUs (AMD EPYC).", "r²SCAN single point (40 atoms, 96 k-points, spin-polarised): 87 s on 16 vCPUs (AMD EPYC).", "Together these used 49 vCPU-minutes."]}}